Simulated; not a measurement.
{"series": "Er on Sr's site in different crystals", "what_changes": "the host, in order of its band gap", "about": "These values are gathered from the members' own records, and the series may have further members that aren't given here. A pair of members is compared in the methods that have both. The methods disagree on it if two put it in opposite orders, each by more than any stated margin, and it's otherwise too close to tell if one is within that margin. Signs are counted likewise. A percentage is null where the mean size is within the margin. Agreement between methods doesn't show that they're right.", "quantities": [{"quantity": "the donor level, at which it stops being positive, in eV below the conduction-band bottom", "methods_and_checks": ["Each member is one guest atom in a supercell at one k-point, corrected for the cell's size, and usually by a larger cell in r²SCAN, which in narrow gaps has four. With VASP its structures were searched for in PBEsol and relaxed in r²SCAN, with rVV10 where that is named. The hybrids HSE06 and DD-RSH-CAM, in our DFT code, start mainly from those and from each other's, and r²SCAN's levels are set against HSE06's band edges, so the three aren't independent. Spin–orbit coupling is left out. Where an element has several sites, members may be on different ones. A value that isn't settled is left out, and the members' own records have further doubts. On 104 measured levels r²SCAN was 14% of the gap off on average, which passed our mark. It missed on 3d metals on a site and in Ge. On 105 measured levels HSE06 was 13% of the gap off on average, which passed our mark. It missed on 3d metals on a site, on interstitials and in Ge. On 98 measured levels DD-RSH-CAM was 16% of the gap off on average, which passed our mark. It missed on 3d metals on a site, on interstitials, in Ge, on single acceptors, on interstitial hydrogen and on 3d metals. The tests of the method as it's run here weren't blind: the calculation, and our rules for which values count, were refined after results on those cases had been seen, though nothing was fitted to them. In earlier blind tests against measurement, all three passed our mark on hydrogen and missed it on single donors, and r²SCAN passed it on 3d metals and missed it on single acceptors. A level in the gap is never negative, so the tally of signs says nothing here."], "members": [{"member": "SrTiO3 (Pm-3m)", "note": "A hydrogen-like model gives it in each method. The host is probably unstable at 0 K. Its 4f electrons are held in the core.", "r²SCAN": 0.0, "HSE06": 0.0, "DD-RSH-CAM": 0.0}, {"member": "SrBi2Ta2O9 (Cmc2_1)", "note": "A hydrogen-like model gives it in each method. Its 4f electrons are held in the core.", "r²SCAN": 0.0, "HSE06": 0.0, "DD-RSH-CAM": 0.0}], "agreement": {"margin": 0.05, "all methods": {"on_each_member's_sign": {"agree": 0, "disagree": 0, "too_close_to_tell": 2}, "on_each_pair's_order": {"agree": 0, "disagree": 0, "too_close_to_tell": 1}}, "HSE06 against r²SCAN": {"on_each_member's_sign": {"agree": 0, "disagree": 0, "too_close_to_tell": 2}, "on_each_pair's_order": {"agree": 0, "disagree": 0, "too_close_to_tell": 1}, "mean_difference": 0.0, "mean_absolute_difference_as_percent_of_the_mean_size": null, "mean_absolute_difference_in_changes_between_members_as_percent_of_their_mean_size": null}, "DD-RSH-CAM against r²SCAN": {"on_each_member's_sign": {"agree": 0, "disagree": 0, "too_close_to_tell": 2}, "on_each_pair's_order": {"agree": 0, "disagree": 0, "too_close_to_tell": 1}, "mean_difference": 0.0, "mean_absolute_difference_as_percent_of_the_mean_size": null, "mean_absolute_difference_in_changes_between_members_as_percent_of_their_mean_size": null}}}, {"quantity": "formation energy from the elements at 0 K, with the Fermi level in mid-gap, in eV", "methods_and_checks": ["The guest comes from its element at 0 K, and any atom that it replaces returns to its own, so no compound limits their chemical potentials. The Fermi level is in the middle of HSE06's gap, and each method has its own lowest charge there. The elements have r²SCAN's structures and magnetic orders in each method, but for weak moments and moves worth under 0.05 eV, and any change that r²SCAN found in a larger supercell is added in each. Unless it's noted otherwise, the r²SCAN and rev-vdW-DF2 values are VASP's, shifted by our DFT code's difference from it on single points in r²SCAN. The HSE06 value comes from the same code and supercells as its levels, with no dispersion forces. The rev-vdW-DF2 value comes from single points in VASP on r²SCAN's structures and spins, at each charge within 0.5 eV of the lowest in r²SCAN. HSE06's and rev-vdW-DF2's formation energies haven't been checked against measurements."], "members": [{"member": "SrTiO3 (Pm-3m)", "note": "The shift of VASP's values is 0.20 eV upwards. The 4f electrons of Er are held in the core, in the metal too, which may move all these values alike by some tenths of an eV. The host is probably unstable at 0 K. Its 4f electrons are held in the core.", "r²SCAN": -1.69, "HSE06": -1.88, "rev-vdW-DF2": -1.44}, {"member": "SrBi2Ta2O9 (Cmc2_1)", "note": "The shift of VASP's values is 0.23 eV upwards. The 4f electrons of Er are held in the core, in the metal too, which may move all these values alike by some tenths of an eV. Its 4f electrons are held in the core.", "r²SCAN": -1.96, "HSE06": -2.05, "rev-vdW-DF2": -1.78}], "agreement": {"margin": 0.1, "all methods": {"on_each_member's_sign": {"agree": 2, "disagree": 0}, "on_each_pair's_order": {"agree": 1, "disagree": 0}}, "HSE06 against r²SCAN": {"on_each_member's_sign": {"agree": 2, "disagree": 0}, "on_each_pair's_order": {"agree": 1, "disagree": 0}, "mean_difference": -0.14, "mean_absolute_difference_as_percent_of_the_mean_size": 7.7, "mean_absolute_difference_in_changes_between_members_as_percent_of_their_mean_size": 37.0}, "rev-vdW-DF2 against r²SCAN": {"on_each_member's_sign": {"agree": 2, "disagree": 0}, "on_each_pair's_order": {"agree": 1, "disagree": 0}, "mean_difference": 0.215, "mean_absolute_difference_as_percent_of_the_mean_size": 11.8, "mean_absolute_difference_in_changes_between_members_as_percent_of_their_mean_size": 25.9}}}]}